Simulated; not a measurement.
{"formula": "Na2In2SnSe6", "space_group": "C2/m", "property": "refractive index and optical absorption", "method": {"name": "r²SCAN+rVV10 by independent particles, moved to HSE06's gap, without excitons, local fields, phonons or spin–orbit coupling", "program": "dft", "known_error": "In our tests on 54 crystals with direct gaps over 1.2 eV, it missed the refractive index measured below the gap by 3% on average, while Abbe numbers were about a quarter too high, and absorption near the edge was often only half the measured."}, "notes": ["The onsets share the error of HSE06's gap. In our tests on 150 semiconductors to which it gave 1 to 4 eV, HSE06 missed the measured gap by 0.3 eV on average, and was up to about 1 eV too narrow in ionic ones.", "Coordinates of k are in the reciprocal axes of the conventional cell.", "The remaining notes are on the crystal's structure and ground state.", "The gap in r²SCAN+rVV10 is typically 20 to 30% too narrow, by our tests."], "caution": "Some of these results are doubtful; see the notes after them.", "values": {"refractive_index_at_long_wavelengths": 2.62, "electronic_permittivity": 6.87, "refractive_index_at_589_nm": 2.95, "refractive_index_at_589_nm_by_polarisation": {"perpendicular to the ab plane": 2.7, "along b": 3.06, "along a": 3.08}, "birefringence_at_long_wavelengths": 0.194, "birefringence_at_589_nm": 0.383, "abbe_number": null, "onset_of_direct_absorption_at_1_per_μm_eV": 2.11, "onset_above_band_gap_eV": 0.55, "onset_of_direct_absorption_at_10_per_μm_eV": 3.08, "direct_absorption_at_589_nm_per_μm": 0.94, "efficiency_of_an_ideal_solar_cell_0.5_μm_thick_by_direct_absorption_percent": 14.9}, "structure": {"cell": {"a": 6.79, "b": 11.769, "c": 7.368, "beta": 108.03}, "sites": [["Na", "4g", 0, 0.1663, 0], ["In", "4h", 0, 0.3292, 0.5], ["Sn", "2c", 0, 0, 0.5], ["Se", "4i", 0.2532, 0, 0.2835], ["Se", "8j", 0.2391, 0.1639, 0.7238]], "relaxed_in": "r²SCAN+rVV10", "starting_structure": "a calculated one from the Alexandria database"}, "ground_state": {"method": "r²SCAN+rVV10", "program": "dft", "energy_above_hull_meV_per_atom": 9, "magnetic_order": "none"}, "notes_on_the_results": {"notes": ["Every transition is moved up by 0.43 eV, which makes the least direct gap 1.70 eV, as in HSE06. The band gap in HSE06 is 1.56 eV, and without phonons nothing is absorbed between the two.", "The transition across r²SCAN+rVV10's least direct gap, at the zone-boundary point k = (0, 1, 0), is forbidden or nearly so: its Kane energy 2|p|²/m is under 0.01 eV. The first transition at that point whose mean Kane energy is 1 eV or more lies 1.94 eV higher.", "Direct absorption that is under 1 per μm, but can still matter in a thick piece, begins at the least direct gap of 1.70 eV.", "Some polarisation reaches 1 per μm at 2.08 eV, and at 2.46 eV all of them do, a spread of 0.38 eV. The first polarisation lies along a and the last perpendicular to the ab plane, 87° apart.", "Up to 9 eV, the mean ε₂, smoothed by 0.1 eV, has peaks of 11 at 4.7 eV and 11 at 5.9 eV.", "Light of 589 nm lies above the direct gap, so the index there is the real part of a complex one, which we haven't tested and which can change fast with the wavelength. The mean index rises by 0.1822 from 656 to 486 nm, for an Abbe number of 10.7, which doesn't count, since the crystal absorbs at or near those wavelengths.", "Sunlight (AM1.5G) offers 26.7 mA/cm² above the band gap of 1.56 eV, of which a film 500 nm thick on a mirror, with no reflection at its front, absorbs 13.0 by direct transitions. With only the radiative loss of a perfect absorber with that gap, a film's efficiency would be 14.9%."]}, "run_times": {"this_property": ["HSE06 single point with band energies (11 atoms, 4×4×4 k-mesh, bands at 2 k-points): 66 s on 16 vCPUs (Intel Xeon).", "r²SCAN+rVV10 single point with independent-particle optics (11 atoms, 4×4×4 k-mesh, 129 bands, k·p interpolation between the k-points): 2.5 min on 4 vCPUs (Intel Xeon).", "r²SCAN+rVV10 single point with independent-particle optics (11 atoms, 4×4×4 k-mesh, 1 k-point for the optics, 17 empty bands): 52 s on 4 vCPUs (Intel Xeon).", "Together these used 31 vCPU-minutes."]}}